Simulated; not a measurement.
{"formula": "La3RuI3", "space_group": "P2_1/m", "property": "Seebeck coefficient against doping and temperature", "of": {"carriers": "holes"}, "method": {"name": "Boltzmann equation at a constant relaxation time, on HSE06's bands with spin–orbit coupling, as our own script fitted them to its levels and r²SCAN's", "program": "The DFT code and BoltzTraP2 26.3.1", "known_error": "In our tests on five undoped semimetals at 300 K, it had the wrong sign in two, and missed the measured coefficients by 8 to 79 μV/K, while it gave another, Fe₂VAl, a false gap of about 1 eV. In later tests with the DFT code on ScAs and WSi₂, whose bands overlap by over 1 eV, it had the right signs, and missed their small coefficients by up to 7 μV/K. In our tests on 16 doped crystals with gaps under 1 eV in r²SCAN, it missed 66 measured coefficients by 20 μV/K in the median, and nine in ten by under 70."}, "notes": ["BoltzTraP2 interpolated the bands from 656 k-points that symmetry leaves distinct, and misses further points near the edges by about 2 meV.", "The undoped values hang on the gap, and the coefficient above all on the assumption that electrons and holes have the same relaxation time.", "Each mass is that of one parabolic band with as many holes and the same conductivity or Seebeck coefficient. Those are of the holes alone, and count the undoped crystal's own among them.", "While one sign of carrier conducts, the coefficient depends on how the relaxation time changes with energy, and not on its length. The second set of values has scattering in proportion to the density of states, which in doped crystals missed measurements by more, nearly always falling short, and sometimes had the wrong sign.", "The highest power factor is sought among the dopings of 10¹⁷ to 10²¹ per cm³ that give the coefficient the carriers' own sign, and leave the Fermi level within 0.5 eV of the gap.", "Doping only moves the Fermi level in the static crystal's bands, which is crude at 10²¹ per cm³. Phonon drag and polarons are left out, and whether the crystal can be so doped or so heated isn't calculated."], "caution": "Some of these results are doubtful; see the notes after them.", "structure": {"cell": {"a": 9.445, "b": 4.363, "c": 12.378, "beta": 93.4}, "sites": [["La", "2e", 0.0977, 0.25, 0.396], ["La", "2e", 0.1185, 0.25, 0.8334], ["La", "2e", 0.6792, 0.25, 0.3762], ["Ru", "2e", 0.1164, 0.25, 0.6336], ["I", "2e", 0.1376, 0.25, 0.12], ["I", "2e", 0.6091, 0.25, 0.6385], ["I", "2e", 0.6257, 0.25, 0.114]], "relaxed_in": "r²SCAN+rVV10", "starting_structure": "a measured one from the Crystallography Open Database"}, "values": {"net_doping_per_cm3": [1e+18, 1e+19, 1e+20, 1e+21], "seebeck_coefficient_microvolt_per_K": {"300 K": [77, 231, 183, 27], "600 K": [48, 62, 145, 56], "900 K": [49, 53, 83, 73]}, "seebeck_coefficient_with_scattering_by_density_of_states_microvolt_per_K": {"300 K": [102, 224, 155, 15], "600 K": [55, 67, 131, 38], "900 K": [60, 62, 83, 54]}, "seebeck_coefficient_by_axis_microvolt_per_K": {"best conducting": {"300 K": [63, 225, 184, 28], "600 K": [39, 54, 142, 56], "900 K": [43, 47, 78, 72]}, "second": {"300 K": [248, 292, 164, 16], "600 K": [172, 176, 175, 43], "900 K": [131, 132, 138, 104]}, "third": {"300 K": [152, 270, 188, 26], "600 K": [110, 121, 177, 59], "900 K": [105, 108, 130, 59]}}, "conductivity_over_relaxation_time_1e18_per_ohm_m_s": {"300 K": [1.1, 1.5, 9.6, 60], "600 K": [8.0, 8.1, 11, 53], "900 K": [17, 17, 18, 47]}, "conductivity_over_relaxation_time_by_axis_1e18_per_ohm_m_s": {"best conducting": {"300 K": [2.9, 3.9, 26, 160], "600 K": [22, 22, 30, 150], "900 K": [46, 46, 50, 130]}, "second": {"300 K": [0.18, 0.3, 2.1, 8.6], "600 K": [1.1, 1.1, 1.9, 7.6], "900 K": [2.0, 2.1, 2.4, 7.0]}, "third": {"300 K": [0.11, 0.16, 1.1, 7.4], "600 K": [0.82, 0.84, 1.3, 6.7], "900 K": [1.8, 1.8, 2.1, 6.0]}}, "undoped_seebeck_coefficient_microvolt_per_K": {"300 K": 49, "600 K": 46, "900 K": 49}, "undoped_seebeck_coefficient_with_scattering_by_density_of_states_microvolt_per_K": {"300 K": 78, "600 K": 54, "900 K": 59}, "undoped_seebeck_coefficient_by_axis_microvolt_per_K": {"best conducting": {"300 K": 35, "600 K": 38, "900 K": 43}, "second": {"300 K": 234, "600 K": 171, "900 K": 131}, "third": {"300 K": 128, "600 K": 108, "900 K": 105}}, "undoped_conductivity_over_relaxation_time_1e18_per_ohm_m_s": {"300 K": 1.1, "600 K": 8.0, "900 K": 17}, "undoped_conductivity_over_relaxation_time_by_axis_1e18_per_ohm_m_s": {"best conducting": {"300 K": 2.9, "600 K": 22, "900 K": 46}, "second": {"300 K": 0.17, "600 K": 1.1, "900 K": 2.0}, "third": {"300 K": 0.11, "600 K": 0.81, "900 K": 1.8}}, "undoped_carriers_of_each_sign_per_cm3": {"300 K": 6e+18, "600 K": 5.9e+19, "900 K": 1.6e+20}, "fermi_level_below_the_valence_band_top_eV": {"300 K": [-0.06, -0.04, 0.02, 0.17], "600 K": [-0.06, -0.06, -0.02, 0.17], "900 K": [-0.05, -0.05, -0.03, 0.15]}, "conductivity_mass_in_electron_masses": {"300 K": [0.29, 0.29, 0.3, 0.47], "600 K": [0.36, 0.36, 0.37, 0.53], "900 K": [0.45, 0.45, 0.46, 0.61]}, "seebeck_mass_in_electron_masses": {"300 K": [1.9, 1.9, 1.8, 0.9], "600 K": [1.5, 1.5, 1.5, 0.95], "900 K": [1.3, 1.3, 1.2, 0.92]}, "highest_power_factor_over_relaxation_time_1e10_W_per_m_K2_s": {"300 K": 32, "600 K": 41, "900 K": 35}, "doping_at_that_power_factor_per_cm3": {"300 K": 1e+20, "600 K": 3e+20, "900 K": 5e+20}, "seebeck_coefficient_at_that_power_factor_microvolt_per_K": {"300 K": 165, "600 K": 133, "900 K": 105}, "gap_of_these_bands_eV": 0.14}, "ground_state": {"method": "r²SCAN+rVV10", "program": "dft", "energy_above_hull_meV_per_atom": 0, "magnetic_order": "none"}, "notes_on_the_results": {"notes": ["The bands are r²SCAN's, corrected by a fit to HSE06's own levels at 47 k-points. Near the edges the fit misses a point that is left out of it by about 17 meV, on average.", "The bands have a gap of 0.14 eV, against an overlap of 0.01 eV in r²SCAN with spin–orbit coupling. A narrow gap or an overlap can change much with the method, and these results with it. HSE06 was made self-consistent on a thin k-mesh, which can widen a narrow gap by about 0.05 eV. HSE06 places f bands only roughly, so these results would be unreliable if the narrow f bands of La lay near a band edge, which this calculation doesn't tell.", "Within 0.3 eV of their top, the valence bands have maxima at a point near k = (0.5, 0.29, 0) (2 valleys, shared by 2 bands). Here k is in the reciprocal axes of the conventional cell. Near the valence band's top the fit misses one of HSE06's own levels by 36 meV, so a valley there may be only the fit's, and the holes' masses and coefficients may be well off. Valleys with a barrier of under 15 meV between them count as one.", "If the real crystal has a gap, even HSE06 may leave it too narrow or closed, since the structure was relaxed without one, which can move the bonds that set it.", "The undoped crystal's own electrons and holes change the coefficient by 10 μV/K or more up to 10¹⁹ per cm³ at 300 K, up to 10²⁰ at 600 K and up to 10²⁰ at 900 K, and the second set's often at heavier doping and lower temperature too. Those values hang on the gap, and on giving electrons and holes the same relaxation time.", "The values without an axis are for grains of all orientations side by side. In so low a symmetry the axes are the conductivity's principal ones, which are found anew at each doping and temperature. It can conduct under 5% as well along the second and along the third as it does at best, so the coefficient there is of little use, and a few carriers of the other sign can set it.", "The remaining notes are on the crystal's structure and ground state.", "Learned potentials relaxed some other structures of this formula and put them higher, and DFT didn't calculate them, so one may still be lower.", "The ground state's bands, in r²SCAN+rVV10, touch or overlap only slightly, and that functional can close a real gap."]}, "run_times": {"this_property": ["r²SCAN single point (14 atoms, 24 k-points): 31 s on 4 vCPUs (Intel Xeon).", "r²SCAN single point (14 atoms, 168 k-points): 24 s on 16 vCPUs (Intel Xeon).", "r²SCAN single point with band energies, 3 runs (14 atoms, 100 k-points): from 36 s (bands at 53 k-points) to 65 s (bands at 140 k-points) on 16 vCPUs (Intel Xeon), summing to 2.7 min.", "r²SCAN+SOC single point with band energies, 15 runs (14 atoms, 120 k-points): from 79 s (bands at 4 k-points) to 5.9 min (bands at 67 k-points) on 16 vCPUs (Intel Xeon), summing to 53 min.", "Gaussian-process model of a hybrid's correction to the bands, 4 runs: 2 to 4 s each on 4 vCPUs (Intel Xeon), summing to 12 s.", "HSE06+SOC single point with band energies, 6 runs (14 atoms, 8 k-points, light settings): from 2.4 min (bands at 6 k-points) to 4.6 min (bands at 9 k-points) on 32 vCPUs (Intel Xeon), summing to 19 min.", "BoltzTraP2, band interpolation and Boltzmann transport (14 atoms, 8 bands, 656 irreducible k-points): 11 s on 4 vCPUs (Intel Xeon).", "BoltzTraP2, band interpolation and search for valleys (14 atoms, 8 bands, 656 irreducible k-points): 9 s on 4 vCPUs (Intel Xeon).", "Together these used 25 vCPU-hours."]}}